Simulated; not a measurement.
{"formula": "La4Mg3Al", "space_group": "R-3m", "property": "electric field gradients and quadrupole couplings", "method": {"name": "r²SCAN", "program": "dft", "known_error": "In our tests on 74 crystals, 83 quadrupole couplings of various elements lay typically 10% from the measured ones, and within 25% four times in five, though small ones can be far off."}, "notes": ["The gradients are for atoms at rest. Vzz is the tensor's principal value of largest size. A coupling is the size of eQVzz/h, for the isotope's tabulated quadrupole moment Q (Stone, IAEA, INDC(NDS)-0833, 2021). A site's number counts its element's sites in the structure's order."], "caution": "Some of these results are doubtful; see the notes after them.", "values": {"sites": {"La1": {"Vzz_1e21_V_per_m2": 1.8, "asymmetry": 0.0, "isotope": "139La", "quadrupole_coupling_size_MHz": 8.96, "highest_NQR_line_MHz": 1.92}, "La2": {"Vzz_1e21_V_per_m2": -3.33, "asymmetry": 0.0, "isotope": "139La", "quadrupole_coupling_size_MHz": 16.6, "highest_NQR_line_MHz": 3.55}, "Mg1": {"Vzz_1e21_V_per_m2": -0.09, "asymmetry": 0.0, "isotope": "25Mg", "quadrupole_coupling_size_MHz": 0.413, "highest_NQR_line_MHz": 0.124}, "Mg2": {"Vzz_1e21_V_per_m2": -0.01}, "Al": {"Vzz_1e21_V_per_m2": -0.2, "asymmetry": 0.0, "Vzz_axis": "along c (towards a neighbouring La)", "isotope": "27Al", "quadrupole_coupling_size_MHz": 0.724, "highest_NQR_line_MHz": 0.217}}}, "structure": {"cell": {"a": 5.552, "c": 27.278}, "sites": [["La", "6c", 0, 0, 0.1285], ["La", "6c", 0, 0, 0.3787], ["Mg", "3a", 0, 0, 0], ["Mg", "6c", 0, 0, 0.2533], ["Al", "3b", 0, 0, 0.5]], "relaxed_in": "r²SCAN", "starting_structure": "a calculated one from the Alexandria database"}, "ground_state": {"method": "r²SCAN", "program": "dft", "energy_above_hull_meV_per_atom": 17, "magnetic_order": "none"}, "notes_on_the_results": {"notes": ["By Löwdin's projections, Al's p orbital along the axis of Vzz holds 0.82 electrons, and the two across it 0.80 each on average. These counts move charge from anions to cations, so they compare only between sites with like neighbours, and to about 0.03 electron. In our tests an imbalance of under 0.2 electron followed the gradient poorly.", "At La1, La2, Mg1 and Mg2, a coarser mesh of k-points may change the gradient by up to a quarter, or by 0.04 × 10²¹ V/m² where it is small.", "At Mg2 the asymmetry comes out as 0.00, and 25Mg's coupling and highest NQR line as 0.033 and 0.01 MHz. Only Vzz is given as a value, and it shows only that the gradient is near zero, since in a metal so small a one may be mostly the k-mesh's noise."]}, "run_times": {"this_property": ["r²SCAN single point with electric field gradients, 2 runs (8 atoms): 9 s (864 k-points) and 14 s (1,728 k-points) on 16 vCPUs (AMD EPYC).", "r²SCAN single point (8 atoms, 392 k-points): 23 s on 4 vCPUs (AMD EPYC).", "Together these used 7.7 vCPU-minutes."]}}